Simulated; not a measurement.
{"formula": "Ti3NbAl3", "space_group": "P6_3/m", "property": "Bader charges", "method": {"name": "r²SCAN, with Bader's analysis of the density", "program": "our DFT code", "known_error": "In our tests on over 100 crystals, our DFT code's and VASP's mean charges of an element differed by 0.01 e in the median, and by about 0.3 e at most, in perchlorates, where our DFT code's match a calculation with all the electrons."}, "notes": ["A Bader charge is not an oxidation state: in a salt it's usually smaller, and in an alloy it also counts how the atoms share the space.", "Our own script averages the atoms' charges, and gives any maximum of the density on a bond between two like atoms of a non-metal or metalloid to those atoms.", "Electrons between the atoms, as in an electride, count as an atom's unless the density has a maximum there."], "values": {"mean_charges_e": {"Ti": 0.63, "Nb": -0.49, "Al": -0.46}, "mean_basin_volumes_Å3": {"Ti": 13.8, "Nb": 21.3, "Al": 17.2}}, "structure": {"cell": {"a": 7.599, "c": 4.571}, "sites": [["Ti", "6h", 0.0229, 0.2348, 0.25], ["Nb", "2c", "1/3", "2/3", 0.25], ["Al", "6h", 0.4684, 0.3824, 0.25]], "relaxed_in": "r²SCAN", "starting_structure": "a calculated one from the Alexandria database"}, "ground_state": {"method": "r²SCAN", "program": "our DFT code", "energy_above_hull_meV_per_atom": 71, "magnetic_order": "none"}, "run_times": {"this_property": ["Our DFT code, r²SCAN single point with Bader charges (14 atoms, 539 k-points): 22 s on 16 vCPUs (Intel Xeon)."]}}